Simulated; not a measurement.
{"formula": "Ir2AgSn4", "space_group": "R-3m", "property": "relaxed structure and formation energy", "method": {"name": "r²SCAN", "program": "our DFT code", "known_error": "On alloys and other crystals with few anions or none in our tests, it missed measured formation enthalpies by 0.05 eV per atom and volumes by 1.5% on average. Its competing phases and elements may have used any of our builds. Put on one zero, their energies agreed within 0.13 meV per atom in nine of ten, but about one magnetic run in fifty ended in another state."}, "notes": ["A learned potential took the relaxation's first steps, and DFT finished it. No distortion of lower symmetry was looked for, except any that an order of spins or orbitals brings, so the crystal may be unstable against one.", "The values with spin–orbit coupling rest on a further run, with no atom moved. All the others leave it out. In our tests on six compounds, our DFT code and VASP differed by 0.01 eV per atom on average in the coupling's effect on the formation energy.", "The hull is built from a list of measured and predicted phases of these elements, in the same method. Most of those were relaxed by a learned potential and then loosely by DFT, which in a few left the potential's cell as it was.", "In our tests the cohesive energies of 22 transition metals missed by 0.4 eV per atom on average, and a compound carries its elements' errors in proportion.", "The states at the Fermi level are averaged over about 0.1 eV.", "A label such as Sn1 counts that element's sites, in the structure's order.", "The formation energy is relative to fcc Ir, fcc Ag and grey Sn.", "Our list of phases has no other structure of this formula, so none was compared.", "r²SCAN puts grey tin, the reference for Sn, about 0.1 eV per atom too far below white tin, the metal (against the real difference in Mehl et al., arXiv:2010.07168). So a metal's formation energy can be about 0.1 eV too high for each Sn atom, as our fit to measured intermetallics also finds, with a wide scatter. That changes its energy above the hull only where elemental Sn is a competing phase."], "structure": {"cell": {"a": 4.31, "c": 28.085}, "sites": [["Ir", "6c", 0, 0, 0.0992], ["Ag", "3a", 0, 0, 0], ["Sn", "6c", 0, 0, 0.1986], ["Sn", "6c", 0, 0, 0.3912]], "relaxed_in": "r²SCAN", "before_relaxation": {"source": "a calculated one from the Alexandria database", "space_group": "R-3m", "cell": {"a": 4.351, "c": 28.35}, "sites": [["Ir", "6c", 0, 0, 0.0989], ["Ag", "3a", 0, 0, 0], ["Sn", "6c", 0, 0, 0.1987], ["Sn", "6c", 0, 0, 0.3913]]}}, "values": {"formation_energy_eV_per_atom": -0.189, "energy_above_hull_meV_per_atom": 67, "cohesive_energy_eV_per_atom": 4.5, "band_gap_eV": 0.0, "states_at_fermi_level_per_eV_per_atom": 0.4, "unenhanced_sommerfeld_coefficient_mJ_per_K2_per_mol_of_atoms": 0.94, "density_g_per_cm3": 10.66, "volume_Å3_per_atom": 21.51, "magnetic_order": "none", "formation_energy_with_spin_orbit_eV_per_atom": -0.177, "band_gap_with_spin_orbit_eV": 0.0, "states_at_fermi_level_with_spin_orbit_per_eV_per_atom": 0.41, "dimensions_of_bonding": 3, "is_polar": false, "nearest_neighbours_Å": {"Ir–Sn": 2.68, "Ir–Ag": 2.79}, "neighbours": {"Ir": "7 Sn (3 at 2.68, 3 at 2.75 and 1 at 2.79 Å) and 1 Ag at 2.79 Å", "Ag": "2 Ir at 2.79 Å and 6 Sn at 2.97 Å", "Sn1": "4 Ir (3 at 2.68 and 1 at 2.79 Å) and 6 Sn (3 at 3.07 and 3 at 3.29 Å)", "Sn2": "3 Ir at 2.75 Å, 3 Ag at 2.97 Å and 3 Sn at 3.29 Å"}, "lowest_mixture_of_other_formulas": [{"formula": "IrSn2", "space_group": "Fm-3m", "share_of_atoms": 0.857, "formation_energy_eV_per_atom": -0.298, "structure_is_from": "the Materials Project"}, {"formula": "Ag", "share_of_atoms": 0.143}], "energy_above_that_mixture_meV_per_atom": 67}, "notes_on_the_results": {"notes": ["No lower state came from starting with parallel or opposed spins."]}, "run_times": {"relaxation_and_ground_state": ["The learned potential PET-MAD, first guess at the structure, which DFT may not use (7 atoms): 12 s on 4 vCPUs (AMD EPYC).", "Our DFT code, r²SCAN single point, 9 runs: from 6 s (7 atoms, 256 k-points, light settings) to 24 s (14 atoms, 128 k-points, spin-polarised, light settings) on 4 vCPUs, summing to 2.0 min.", "Our DFT code, r²SCAN single point, 2 runs (14 atoms, 128 k-points, spin-polarised, light settings): 10 to 12 s each on 16 vCPUs (AMD EPYC).", "Our DFT code, r²SCAN relaxation, 2 runs (7 atoms): 8 s (338 k-points, 6 steps) and 10 s (722 k-points, 4 steps) on 16 vCPUs (AMD EPYC).", "Our DFT code, r²SCAN single point with band energies (7 atoms, 392 k-points, bands at 156 k-points): 15 s on 4 vCPUs (AMD EPYC).", "Our DFT code, r²SCAN single point with density of states (7 atoms, 121 k-points, 968-point k-mesh for the density of states): 9 s on 4 vCPUs (AMD EPYC).", "Our DFT code, r²SCAN+SOC single point with density of states (7 atoms, 121 k-points, 968-point k-mesh for the density of states): 13 s on 16 vCPUs (AMD EPYC).", "Together these used 24 vCPU-minutes."]}}